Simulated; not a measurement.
{"formula": "Ag3(AsF6)I2", "space_group": "C2/m", "property": "effective masses", "method": {"name": "r²SCAN+rVV10 without spin–orbit coupling or phonons, as the bare bands' conductivity masses, averaged over each edge's carriers at 300 K", "program": "The DFT code and BoltzTraP2 26.3.1", "known_error": "In our tests against HSE06 with spin–orbit coupling, r²SCAN's mean masses were 8% off for the electrons of 12 semiconductors and 13% off for the holes of nine, which were mostly too light."}, "notes": ["A carrier's mass is the harmonic mean over directions.", "The distance to the next band is the least at one k-point, among the states within 0.1 eV of the edge.", "Spin–orbit coupling on its heavy atoms can change the masses markedly.", "The remaining notes are on the crystal's structure and ground state.", "r²SCAN+rVV10 puts Cu's and Ag's filled d levels too high, so such a compound's gap is typically 1 to 2 eV too narrow, and can close."], "structure": {"cell": {"a": 13.788, "b": 7.182, "c": 4.653, "beta": 91.01}, "sites": [["Ag", "2a", 0, 0, 0], ["Ag", "4f", 0.25, 0.25, 0.5], ["As", "2d", 0, 0.5, 0.5], ["I", "4i", 0.1911, 0, 0.0973], ["F", "4i", 0.3991, 0, 0.7198], ["F", "8j", 0.0548, 0.3272, 0.7109]], "relaxed_in": "r²SCAN+rVV10", "starting_structure": "a calculated one from the Alexandria database"}, "values": {"electron_mass_mₑ": 0.4, "electron_masses_by_direction_mₑ": {"at 36° from the normal to the ab plane": 0.36, "along b": 0.38, "at 17° from [10−1]": 0.46}, "electron_density_of_states_mass_mₑ": 0.39, "effective_density_of_conduction_states_at_300_K_per_cm3": 6.2e+18, "conduction_bottom_at": "Γ", "distance_to_the_next_conduction_band_eV": 1.87, "hole_mass_mₑ": 0.8, "hole_masses_by_direction_mₑ": {"along c": 0.42, "along b": 0.99, "along a": 2.5}, "hole_density_of_states_mass_mₑ": 1.3, "effective_density_of_valence_states_at_300_K_per_cm3": 3.6e+19, "valence_top_at": "Γ", "distance_to_the_next_valence_band_eV": 0.59}, "ground_state": {"method": "r²SCAN+rVV10", "program": "dft", "energy_above_hull_meV_per_atom": 0, "magnetic_order": "none"}, "run_times": {"this_property": ["r²SCAN+rVV10 single point with band energies, 6 runs (12 atoms, 48 k-points): from 5 s (bands at 40 k-points) to 22 s (bands at 293 k-points) on 16 vCPUs, summing to 87 s.", "BoltzTraP2, band interpolation and Boltzmann transport (12 atoms, 2 bands, 627 irreducible k-points): 24 s on 4 vCPUs (AMD EPYC).", "Together these used 25 vCPU-minutes."]}}